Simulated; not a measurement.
{"formula": "La6P5Te", "space_group": "C2/m", "property": "optical response and colour of a metal", "method": {"name": "r²SCAN+rVV10", "program": "dft", "known_error": "In our tests on 21 metals, its reflectance near 633 nm missed the measured one by 4 percentage points in the median, but by 19 to 28 in copper, TiN and AuAl₂, and in an earlier test by 38 in VN."}, "notes": ["The spectrum is that of independent particles, without local fields or spin–orbit coupling. The free electrons' damping isn't calculated, but taken as 0.1 eV. The transitions between bands are smeared by 0.1 eV, and their lifetimes, which would smooth peaks and dips, are left out.", "A reflectance is a flat surface's at normal incidence, and the colour is that of its mirror reflection in daylight. They and ε are means over polarisations. The film is free-standing and has that mean ε, and the sunlight is AM1.5G. The sphere is far smaller than the wavelength, and a value for a range is a mean over photon energy.", "r²SCAN+rVV10 misplaces the f levels of La, so the transitions from or to them are unreliable.", "The lowest plasmon is taken as the first energy at which ε₁ rises through zero with an ε₂ under 2, or under 5 if that zero is sharp. The strongest peak of energy loss can lie far higher."], "structure": {"cell": {"a": 7.496, "b": 12.975, "c": 7.483, "beta": 109.55}, "sites": [["La", "4i", 0.2374, 0, 0.7596], ["La", "8j", 0.2388, 0.175, 0.2422], ["P", "2a", 0, 0, 0], ["P", "4g", 0, 0.337, 0], ["P", "4h", 0, 0.1672, 0.5], ["Te", "2d", 0, 0.5, 0.5]], "relaxed_in": "r²SCAN+rVV10", "starting_structure": "a calculated one from the Alexandria database"}, "values": {"unscreened_plasma_energy_of_free_electrons_eV": 2.78, "polarisation_of_plasmon_and_onset": "none, as they are those of the mean ε", "lowest_plasmon_eV": 0.88, "interband_onset_eV": null, "width_of_clear_window_above_plasmon_eV": 0.5, "reflectance_percent": {"450 nm": 30, "550 nm": 31, "633 nm": 33, "650 nm": 33}, "permittivity_at_633_nm": {"ε1": 9.4, "ε2": 7.4}, "interband_ε2": {"0.5 eV": 0.68, "0.75 eV": 0.17, "1 eV": 0.08, "1.25 eV": 0.18, "1.5 eV": 2.6, "2 eV": 7.4, "3 eV": 7.5, "5 eV": 7.3}, "colour_CIELAB": {"L*": 63, "a*": 2, "b*": 1, "C*": 2}, "sunlight_absorbed_by_an_opaque_piece_percent": 67, "daylight_through_a_10_nm_film_percent": 48, "width_of_hyperbolic_range_eV": 0.0, "absorption_of_a_small_sphere_in_water_um2_per_um3": {"400 to 700 nm": 9.6, "700 to 1350 nm": 2.1}, "mean_interband_ε2_from_800_to_2500_nm": 0.55}, "ground_state": {"method": "r²SCAN+rVV10", "program": "dft", "energy_above_hull_meV_per_atom": 4, "magnetic_order": "none"}, "notes_on_the_results": {"notes": ["With the transitions between bands, the lowest plasmon lies at 0.88 eV, where the mean ε₁ rises through zero and ε₂, with the free electrons' part, is 1.2.", "Up to 8 eV, the mean ε₂ of the transitions between bands has local peaks of 7.5 at 2.1 eV, 11 at 4.3 eV and 9.5 at 6.4 eV. It is already over 1 at 0.3 eV, the lowest energy that is looked at, so no onset is given. But it falls under 1 higher up. Counting only energies below 5 eV, it stays there longest from 0.45 eV, and that stretch ends at 1.38 eV. It stays under 1 from the plasmon up to 1.38 eV, which is a clear window of 0.50 eV.", "Between 0.5 and 5 eV, a small sphere of it in water absorbs with its most prominent peak at 0.78 eV, where its cross-section for each volume is 46 μm² per μm³ and ε is −3.3 + 1.7i for the polarisation that absorbs most. The sphere's plasmon needs ε₁ near −3.5 and a small ε₂."]}, "run_times": {"this_property": ["r²SCAN+rVV10 single point with independent-particle optics (12 atoms, 192 k-points, 165 empty bands, k·p interpolation between the k-points): 1.9 h on 16 vCPUs (AMD EPYC)."]}}